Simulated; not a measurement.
{"formula": "RbLu2CuSe3S", "space_group": "Cmcm", "property": "effective masses", "method": {"name": "r²SCAN without spin–orbit coupling or phonons, as the bare bands' conductivity masses, averaged over each edge's carriers at 300 K", "program": "The DFT code and BoltzTraP2 26.3.1", "known_error": "In our tests against HSE06 with spin–orbit coupling, r²SCAN's mean masses were 8% off for the electrons of 12 semiconductors and 13% off for the holes of nine, which were mostly too light."}, "notes": ["A carrier's mass is the harmonic mean over directions.", "The distance to the next band is the least at one k-point, among the states within 0.1 eV of the edge.", "Coordinates of k are in the reciprocal axes of the conventional cell.", "The remaining notes are on the crystal's structure and ground state.", "r²SCAN puts Cu's and Ag's filled d levels too high, so such a compound's gap is typically 0.6 to 1.1 eV too narrow, and can close."], "values": {"electron_mass_mₑ": 0.55, "electron_masses_by_direction_mₑ": {"along a": 0.26, "along b": 0.98, "along c": 1.7}, "electron_density_of_states_mass_mₑ": 0.76, "effective_density_of_conduction_states_at_300_K_per_cm3": 1.7e+19, "conduction_bottom_at": "zone-boundary point k = (0, 1, 0)", "distance_to_the_next_conduction_band_eV": 0.03, "hole_mass_mₑ": 1.1, "hole_masses_by_direction_mₑ": {"along a": 0.71, "along c": 1.1, "along b": 2.9}, "hole_density_of_states_mass_mₑ": 1.2, "effective_density_of_valence_states_at_300_K_per_cm3": 3.4e+19, "valence_top_at": "Γ", "distance_to_the_next_valence_band_eV": 0.0}, "structure": {"cell": {"a": 4.02, "b": 13.915, "c": 14.011}, "sites": [["Rb", "4c", 0, 0.1022, 0.25], ["Lu", "8f", 0, 0.3658, 0.0678], ["Cu", "4c", 0, 0.8391, 0.25], ["Se", "4a", 0, 0, 0], ["Se", "8f", 0, 0.2642, 0.6087], ["S", "4c", 0, 0.4224, 0.25]], "relaxed_in": "r²SCAN", "starting_structure": "a calculated one from the Open Quantum Materials Database"}, "ground_state": {"method": "r²SCAN", "program": "dft", "energy_above_hull_meV_per_atom": 2, "magnetic_order": "none"}, "run_times": {"this_property": ["r²SCAN single point with band energies, 6 runs (16 atoms, 24 k-points): from 10 s (bands at 40 k-points) to 1.8 min (bands at 320 k-points) on 16 vCPUs, summing to 6.0 min.", "BoltzTraP2, band interpolation and Boltzmann transport (16 atoms, 7 bands, 573 irreducible k-points): 23 s on 4 vCPUs (AMD EPYC).", "Together these used 98 vCPU-minutes."]}}